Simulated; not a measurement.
{"formula": "MgAuO2", "space_group": "P-1", "property": "Mössbauer parameters", "of": {"nucleus": "197Au"}, "method": {"name": "r²SCAN", "program": "dft", "known_error": "Those of linear gold(I) were 11 to 38% too small, and those of square-planar gold(III) up to 1.9 mm/s off, most of all where the measured one is near zero."}, "notes": ["Spin–orbit coupling is left out, which can move the gradients at and beside Au. In our tests it moved some heavy elements' by next to nothing, and Bi's in Bi₂Se₃ by over half.", "The remaining notes are on the crystal's structure and ground state.", "In our tests on compounds of Rh, Ir, Pd, Pt or Au with oxygen or a halogen, the gap in r²SCAN was typically 30 to 50% narrower than HSE06's, which may itself be too wide."], "structure": {"cell": {"a": 3.846, "b": 5.189, "c": 5.829, "alpha": 110.08, "beta": 108.49, "gamma": 97.76}, "sites": [["Mg", "2i", 0.1993, 0.7689, 0.4955], ["Au", "1a", 0, 0, 0], ["Au", "1e", 0.5, 0.5, 0], ["O", "2i", 0.1258, 0.6521, 0.7833], ["O", "2i", 0.3677, 0.2024, 0.6329]], "relaxed_in": "r²SCAN", "starting_structure": "a calculated one from the Alexandria database"}, "values": {"sites": {"Au1": {"isomer_shift_mm_per_s": null, "quadrupole_splitting_mm_per_s": -4.4, "Vzz_1e21_V_per_m2": -38.9, "asymmetry": 0.63, "Vzz_axis": "towards a neighbouring O"}, "Au2": {"isomer_shift_mm_per_s": null, "quadrupole_splitting_mm_per_s": 1.14, "Vzz_1e21_V_per_m2": 9.85, "asymmetry": 0.75, "Vzz_axis": "at 70° to its shortest bond (to O)"}}}, "ground_state": {"method": "r²SCAN", "program": "dft", "energy_above_hull_meV_per_atom": 84, "magnetic_order": "none"}, "notes_on_the_results": {"notes": ["The parameters are for atoms at rest. Velocities are for the γ ray of 77.3 keV. The splitting has the sign of eQVzz, for the ground level's tabulated quadrupole moment Q of +547 mb (Stone, IAEA, INDC(NDS)-0833, 2021). A site's number counts its element's sites in the structure's order.", "At Au1 the isomer shift comes out as +1.94 mm/s.", "At Au2 the isomer shift comes out as +0.88 mm/s.", "By Löwdin's projections in the DFT code, Au1's d orbitals hold 9.56 electrons, and dxy + dx²−y² − (dxz + dyz)/2 − dz² is +0.38, with z along the axis of Vzz; Au2's d orbitals hold 9.04 electrons, and dxy + dx²−y² − (dxz + dyz)/2 − dz² is +0.23, with z along the axis of Vzz. These counts move charge from anions to cations, so they compare only between sites with like neighbours, and to about 0.03 electron. A positive imbalance makes Vzz more positive, but uneven p orbitals, which aren't counted, often outweigh it.", "The isomer shift is against a source in Pt, from the density at the nucleus by a straight line that is fitted to the measured shifts of 12 sites. It misses those by nearly a fifth of their range, so the shift isn't given as a value.", "The remaining notes are on the crystal's structure and ground state.", "Another structure of this formula, one from the Materials Project in space group Cmmm, lies 18 meV per atom below the crystal."]}, "run_times": {"this_property": ["r²SCAN single point with electric field gradients (8 atoms, 396 k-points): 35 s on 4 vCPUs (Intel Xeon).", "r²SCAN single point (8 atoms, 396 k-points): 24 s on 4 vCPUs (AMD EPYC).", "Together these used 3.9 vCPU-minutes."]}}